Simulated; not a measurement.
{"formula": "V3Ru3Pt2", "space_group": "Pmmm", "property": "Mössbauer parameters", "of": {"nucleus": "99Ru"}, "method": {"name": "r²SCAN", "program": "dft", "known_error": "In our tests its isomer shifts missed 11 measured ones by 0.06 mm/s on average, of a range of 1.9."}, "notes": ["The parameters are for atoms at rest. Velocities are for the γ ray of 89.4 keV. The coupling is eQVzz, for the excited level's tabulated quadrupole moment Q of +231 mb (Stone, IAEA, INDC(NDS)-0833, 2021). A site's number counts its element's sites in the structure's order.", "The hyperfine field rests on the calculated magnetic order, leaves out its orbital and dipolar parts, which can be as large, and isn't given as a value. In our tests on two oxides, with parallel spins, it was 0.9 and 2.9 times the measured one.", "The isomer shift is against Ru metal, from the density at the nucleus by a straight line that is fitted to the measured shifts of 11 sites. Four of those are complex ions, which we calculated in salts of our own choice. We haven't compared this nucleus's calculated couplings with measured ones.", "Spin–orbit coupling is left out, which can move the gradients at and beside Pt. In our tests it moved some heavy elements' by next to nothing, and Bi's in Bi₂Se₃ by over half.", "The gradients are those of the magnetic state, whose order, uneven filling of the orbitals or slight distortion can give a site a gradient or an asymmetry that the structure's symmetry forbids.", "The remaining notes are on the crystal's structure and ground state.", "r²SCAN can give a metal moments that are too large, or that the real one lacks, and can choose the wrong order."], "structure": {"cell": {"a": 3.716, "b": 3.846, "c": 7.756}, "sites": [["V", "1a", 0, 0, 0], ["V", "2r", 0, 0.5, 0.2661], ["Ru", "1c", 0, 0, 0.5], ["Ru", "1f", 0.5, 0.5, 0], ["Ru", "1h", 0.5, 0.5, 0.5], ["Pt", "2s", 0.5, 0, 0.2488]], "relaxed_in": "r²SCAN", "starting_structure": "a calculated one from the Alexandria database"}, "values": {"sites": {"Ru1": {"isomer_shift_mm_per_s": -0.03, "quadrupole_coupling_mm_per_s": -0.15, "Vzz_1e21_V_per_m2": -1.92, "asymmetry": 0.49, "Vzz_axis": "along c", "contact_hyperfine_field_T": null}, "Ru2": {"isomer_shift_mm_per_s": -0.08, "quadrupole_coupling_mm_per_s": 0.41, "Vzz_1e21_V_per_m2": 5.34, "asymmetry": 0.38, "Vzz_axis": "along a", "contact_hyperfine_field_T": null}, "Ru3": {"isomer_shift_mm_per_s": 0.0, "quadrupole_coupling_mm_per_s": -0.16, "Vzz_1e21_V_per_m2": -2.1, "asymmetry": 0.18, "Vzz_axis": "along b", "contact_hyperfine_field_T": null}}, "mean_isomer_shift_mm_per_s": -0.03}, "ground_state": {"method": "r²SCAN", "program": "dft", "energy_above_hull_meV_per_atom": 46, "magnetic_order": "ferromagnetic"}, "notes_on_the_results": {"notes": ["At Ru1 the calculation gives a contact hyperfine field of −1.7 T, counted as positive along the crystal's net spin moment.", "At Ru2 the calculation gives a contact hyperfine field of −8.9 T, counted as positive along the crystal's net spin moment.", "At Ru3 the calculation gives a contact hyperfine field of +0.2 T, counted as positive along the crystal's net spin moment.", "By Löwdin's projections, Ru1's d orbitals hold 7.31 electrons, and dxy + dx²−y² − (dxz + dyz)/2 − dz² is −0.11, with z along the axis of Vzz; Ru2's d orbitals hold 7.38 electrons, and dxy + dx²−y² − (dxz + dyz)/2 − dz² is −0.06, with z along the axis of Vzz; Ru3's d orbitals hold 7.32 electrons, and dxy + dx²−y² − (dxz + dyz)/2 − dz² is +0.05, with z along the axis of Vzz. These counts move charge from anions to cations, so they compare only between sites with like neighbours, and to about 0.03 electron. A positive imbalance makes Vzz more positive, but uneven p orbitals, which aren't counted, often outweigh it."]}, "run_times": {"this_property": ["r²SCAN single point with electric field gradients, 2 runs (8 atoms, spin-polarised): 82 s (3,564 k-points) and 83 s (1,716 k-points) on 16 vCPUs (AMD EPYC).", "r²SCAN single point (8 atoms, 800 k-points, spin-polarised): 46 s on 16 vCPUs (AMD EPYC).", "Together these used 56 vCPU-minutes."]}}